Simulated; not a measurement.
{"formula": "NiAl2Si2", "space_group": "Immm", "property": "relaxed structure and formation energy", "method": {"name": "r²SCAN", "program": "dft", "known_error": "On alloys and other crystals with few anions or none in our tests, it missed measured formation enthalpies by 0.05 eV per atom and volumes by 1.5% on average. Its competing phases and elements may have used any of our builds. Put on one zero, their energies agreed within 0.13 meV per atom in nine of ten, but about one magnetic run in fifty ended in another state."}, "notes": ["A learned potential took the relaxation's first steps, and DFT finished it. No distortion of lower symmetry was looked for, except any that an order of spins or orbitals brings, so the crystal may be unstable against one.", "The hull is built from a list of measured and predicted phases of these elements, in the same method. Most of those were relaxed by a learned potential and then loosely by DFT, which in a few left the potential's cell as it was.", "In our tests the cohesive energies of 22 transition metals missed by 0.4 eV per atom on average, and a compound carries its elements' errors in proportion.", "The states at the Fermi level are averaged over about 0.1 eV.", "The formation energy is relative to ferromagnetic fcc Ni, fcc Al and diamond Si.", "Our list of phases has no other structure of this formula, so none was compared."], "structure": {"cell": {"a": 3.763, "b": 3.849, "c": 10.621}, "sites": [["Ni", "2a", 0, 0, 0], ["Al", "4j", 0.5, 0, 0.3579], ["Si", "4j", 0.5, 0, 0.122]], "relaxed_in": "r²SCAN", "before_relaxation": {"source": "a calculated one from the Alexandria database", "space_group": "Immm", "cell": {"a": 3.786, "b": 3.888, "c": 10.659}, "sites": [["Ni", "2a", 0, 0, 0], ["Al", "4j", 0.5, 0, 0.3581], ["Si", "4j", 0.5, 0, 0.1229]]}}, "values": {"formation_energy_eV_per_atom": -0.225, "energy_above_hull_meV_per_atom": 98, "cohesive_energy_eV_per_atom": 4.46, "band_gap_eV": 0.0, "states_at_fermi_level_per_eV_per_atom": 0.23, "unenhanced_sommerfeld_coefficient_mJ_per_K2_per_mol_of_atoms": 0.53, "density_g_per_cm3": 3.64, "volume_Å3_per_atom": 15.39, "magnetic_order": "none", "dimensions_of_bonding": 3, "is_polar": false, "nearest_neighbours_Å": {"Ni–Si": 2.28, "Ni–Al": 2.45}, "neighbours": {"Ni": "4 Si at 2.28 Å and 4 Al at 2.45 Å", "Al": "2 Ni at 2.45 Å, 5 Si (1 at 2.50 and 4 at 2.70 Å) and 1 Al at 3.02 Å", "Si": "2 Ni at 2.28 Å, 5 Al (1 at 2.50 and 4 at 2.70 Å) and 1 Si at 2.59 Å"}, "shortest_distances_of_other_pairs_Å": {"Ni–Ni": 3.76}, "lowest_mixture_of_other_formulas": [{"formula": "NiAl3", "space_group": "Pnma", "share_of_atoms": 0.4, "formation_energy_eV_per_atom": -0.412, "structure_is_from": "the Materials Project"}, {"formula": "NiAlSi", "space_group": "F-43m", "share_of_atoms": 0.3, "formation_energy_eV_per_atom": -0.528, "structure_is_from": "Alexandria"}, {"formula": "Si", "share_of_atoms": 0.3}], "energy_above_that_mixture_meV_per_atom": 98}, "notes_on_the_results": {"notes": ["No lower state came from starting with parallel spins."]}, "run_times": {"relaxation_and_ground_state": ["The learned potential PET-OMat, first guess at the structure, which DFT may not use (5 atoms): 12 s on 4 vCPUs (AMD EPYC).", "r²SCAN single point, 5 runs (5 atoms): from 4 s (400 k-points, light settings) to 12 s (400 k-points, spin-polarised, light settings) on 4 vCPUs (Intel Xeon), summing to 45 s.", "r²SCAN relaxation (5 atoms, 480 k-points, 6 steps): 24 s on 4 vCPUs (Intel Xeon).", "r²SCAN relaxation (5 atoms, 1,125 k-points, 4 steps): 6 s on 16 vCPUs (Intel Xeon).", "r²SCAN single point with band energies (5 atoms, 576 k-points, bands at 479 k-points): 9 s on 4 vCPUs (AMD EPYC).", "Together these used 7.6 vCPU-minutes."]}}